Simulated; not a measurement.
{"formula": "NaBH4", "space_group": "P4_2/nmc", "property": "relaxed structure and ground state", "method": {"name": "PBE", "program": "dft", "in_general": "The crystal is relaxed with density functional theory in a plane-wave PAW code, using PBE, a GGA functional, with spin. DFT starts from a learned potential's guess (PET-MAD or PET-OMat) where that lies near the starting structure, and from the starting structure too where the guess goes far. A few collinear magnetic orders are tried wherever a moment survives, and the relaxation keeps the starting symmetry unless such an order lowers it. All this is at 0 K, for perfectly ordered crystals, without zero-point energy, spin–orbit coupling, a Hubbard U or long-range dispersion forces.", "caveats": ["At room temperature it is cubic, with its BH₄ ions oriented at random. This is the ordered tetragonal form that it takes when cold."]}, "structure": {"origin_choice": 2, "cell": {"a": 4.36, "c": 5.892}, "sites": [["Na", "2a", 0.75, 0.25, 0.75], ["B", "2b", 0.75, 0.25, 0.25], ["H", "8g", 0.25, 0.5196, 0.6308]], "relaxed_in": "PBE", "starting_structure": "a calculated one from the Materials Project", "before_relaxation": {"space_group": "P4_2/nmc", "origin_choice": 2, "cell": {"a": 4.276, "c": 5.799}, "sites": [["Na", "2a", 0.75, 0.25, 0.75], ["B", "2b", 0.75, 0.25, 0.25], ["H", "8g", 0.25, 0.5168, 0.6293]]}}, "values": {"volume_Å3_per_atom": 9.33, "density_g_per_cm3": 1.12, "formation_energy_eV_per_atom": -0.328, "band_gap_eV": 6.31, "least_direct_gap_eV": 6.36, "magnetic_order": "none"}, "notes_on_the_results": {"notes": ["Relaxed NaBH₄: space group P4_2/nmc, 12 atoms in the primitive cell, 9.33 Å³ per atom, 1.12 g/cm³", "Neighbours: Na has 12 H (4 at 2.46 and 8 at 2.57 Å). B has 4 H at 1.23 Å. H has 1 B at 1.23 Å and 3 Na (1 at 2.46 and 2 at 2.57 Å).", "Formation energy: −0.328 eV per atom, from bcc Na (space group Im-3m), α-rhombohedral B (space group R-3m) and H₂ molecules.", "Magnetism: no moments survive from a start with parallel spins.", "Band gap (PBE): 6.31 eV, indirect, from Γ to a point near k = (0, 0, 0.22). At their nearest, the two edges' k-points lie 0.24 Å⁻¹ apart. The least direct gap is 6.36 eV, at a point near k = (0, 0, 0.19). Here k is in the reciprocal axes of the conventional cell."]}, "run_times": {"this_calculation": ["PBE single point (12 atoms, 96 k-points, spin-polarised): 4 s on 4 vCPUs (AMD EPYC).", "PBE relaxation, 2 runs (12 atoms): 5 s (96 k-points, 8 steps) and 5 s (360 k-points, 2 steps) on 4 vCPUs (AMD EPYC).", "PBE single point with band energies, 2 runs (12 atoms, 96 k-points): 4 s (bands at 78 k-points) and 4 s (bands at 10 k-points) on 4 vCPUs (AMD EPYC).", "Together these used 88 vCPU-seconds."]}}